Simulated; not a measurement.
{"formula": "Co2Rh7", "space_group": "P-31m", "property": "plasma frequency and Fermi velocity", "method": {"name": "r²SCAN", "program": "The DFT code and BoltzTraP2 26.3.1", "known_error": "In our tests on 28 metals, its plasma frequencies missed the measured ones by 13% in the median and were mostly too high, most of all in the magnets Fe and FeSn, at 1.7 and 2.6 times the measured."}, "notes": ["The sums over the Fermi surface are at 300 K, without spin–orbit coupling. The plasma frequency is Drude's, unscreened. All electrons are taken to have one mean free path λ, which isn't calculated. Correlations that make electrons heavier are left out.", "These are the figures of the magnetic order that is given, and can change much with that order.", "The remaining notes are on the crystal's structure and ground state.", "r²SCAN puts the magnetic metals Cr, Fe and Co too low in energy beside many of their compounds, so one that has been made can seem unstable, most of all where that element is among its competing phases.", "r²SCAN can give a metal moments that are too large, or that the real one lacks, and can choose the wrong order."], "caution": "Some of these results are doubtful; see the notes after them.", "values": {"plasma_frequency_eV": 4.36, "rms_fermi_velocity_1e5_m_per_s": 3.06, "resistivity_times_mean_free_path_1e-16_ohm_m2": 9.32, "lowest_plasma_frequency_eV": 3.08, "highest_plasma_frequency_eV": 4.88, "resistivity_times_mean_free_path_along_best_axis_1e-16_ohm_m2": 7.93, "resistivity_times_mean_free_path_along_worst_axis_1e-16_ohm_m2": 14.4}, "structure": {"cell": {"a": 4.608, "c": 6.499}, "sites": [["Co", "2c", "1/3", "2/3", 0], ["Rh", "1a", 0, 0, 0], ["Rh", "6k", 0.3346, 0, 0.3261]], "relaxed_in": "r²SCAN", "starting_structure": "a calculated one from the Alexandria database"}, "ground_state": {"method": "r²SCAN", "program": "dft", "energy_above_hull_meV_per_atom": 43, "magnetic_order": "antiferromagnetic"}, "notes_on_the_results": {"notes": ["The plasma frequency is 4.88 eV in the ab plane and 3.08 along c, with a root mean square of 4.36. On their own k-mesh, these sums have 1.03 states per eV and atom at the Fermi level.", "The resistivity times λ is 7.93 × 10⁻¹⁶ Ω m² in the ab plane and 14.4 along c, with a harmonic mean of 9.32.", "These figures aren't quite converged: between the two densest k-meshes that were used, the lowest, the middle and the highest plasma frequency differ by 0.05, 0.23 and 0.23 eV, and their root mean square by 4%.", "A check of the slopes at some points suggests that the interpolation makes the plasma frequency about 4% too low.", "The remaining notes are on the crystal's structure and ground state.", "The ground state leaves out spin–orbit coupling, which is strong on Rh, and can change or remove the moments, and with them the order and any gap."]}, "run_times": {"this_property": ["r²SCAN single point with band energies, 106 runs (18 atoms, 484 k-points, spin-polarised): from 23 s (bands at 104 k-points) to 3.1 min (bands at 160 k-points) on 16 vCPUs, summing to 1.8 h.", "BoltzTraP2, band interpolation and Boltzmann transport, 5 runs (18 atoms, 42 bands): from 6 s (44 irreducible k-points) to 53 s (1,963 irreducible k-points) on 4 vCPUs (AMD EPYC), summing to 97 s.", "BoltzTraP2, band interpolation and Boltzmann transport, 2 runs (18 atoms, 42 bands): 2.3 min (5,364 irreducible k-points) and 24 min (16,588 irreducible k-points) on 32 vCPUs.", "Together these used 43 vCPU-hours."]}}